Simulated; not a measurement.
{"formula": "La2Pd3ZnP4", "space_group": "P-4m2", "property": "orbital make-up of the electronic states", "method": {"name": "r²SCAN, with Löwdin's projections of the states", "program": "our DFT code", "known_error": "In our tests on 61 crystals, our DFT code and VASP agreed within 0.05 eV on a centre and 1 point on a share nine times in ten, but another choice of orbitals often changes a share by 10 to 60% of itself, and typically moves a centre by 0.1 eV, or by 0.3 for an early metal's d and 0.7 for a metal's p."}, "notes": ["Our DFT code projects the states on free atoms' orbitals, made orthogonal by Löwdin's method, and our own script averages over energy, so counts and shares are approximate.", "A shell's centre is the mean energy of the middle 80% of its filled states, over all its element's atoms, and its marks are the means around their 10% and 90% points. Its count includes its share of the bonds, so a formally empty shell has one too.", "In our tests against measurement (in arXiv:1505.05245 and arXiv:2007.11150), r²SCAN put the d states of Zn and Cd 1.6 to 3.2 eV too high.", "Energies are from the Fermi level, and states are counted down to −12 eV, or −17 for La 5d, Zn 3d and P 3p. A shell may have gaps between its marks, so its centre is a mean and needn't be a level. Weight in a distant band can pull a mark far out, and the centre too.", "Densities of states are of both spins, and are converged to about 5%, except beside narrow peaks and in dips. Those at the Fermi level are averaged over about 0.1 eV, so beside a steep edge they take in its tail.", "The rest of the states lies in shells that aren't named, such as most elements' outer s, or in no orbital, as between the atoms. Most metals' empty p shells aren't projected on, so their neighbours' counts and shares take in part of that weight.", "The d shell of La is wide enough to take in part of the neighbours' states, so its weight in the filled states and at the Fermi level can be too high.", "The f shell of La is empty in the free atom, so its count is mixed in from other states, and its weight in the filled states and at the Fermi level depends much on the projection."], "values": {"filled_shells": {"La 5d": {"electrons_per_atom": 2.2, "centre_eV": -3.47, "lower_mark_eV": null, "upper_mark_eV": -0.8}, "La 4f": {"electrons_per_atom": 0.2, "centre_eV": -2.14, "lower_mark_eV": -6.0, "upper_mark_eV": -0.3}, "Pd 4d": {"electrons_per_atom": 9.1, "centre_eV": -4.13, "lower_mark_eV": -6.2, "upper_mark_eV": -1.9}, "Zn 3d": {"electrons_per_atom": 9.9, "centre_eV": -8.15, "lower_mark_eV": -8.3, "upper_mark_eV": -7.9}, "P 3p": {"electrons_per_atom": 3.7, "centre_eV": -4.16, "lower_mark_eV": -6.8, "upper_mark_eV": -1.2}}, "states_at_the_fermi_level_per_eV_per_atom": 0.37, "mean_states_per_eV_per_atom_in_ranges_from_the_fermi_level": {"−1.5 to 0 eV": 0.36, "−0.3 to 0 eV": 0.25, "0 to 0.3 eV": 0.34, "0 to 1.5 eV": 0.42}, "shares_at_the_fermi_level_percent": {"P 3p": 38, "Pd 4d": 24, "La 5d": 16, "La 4f": 7, "the rest": 14}, "states_at_the_fermi_level_per_eV_per_atom_of_its_element": {"La 5d": 0.29, "La 4f": 0.12, "Pd 4d": 0.3, "Zn 3d": 0.013, "P 3p": 0.35}}, "structure": {"cell": {"a": 4.342, "c": 9.637}, "sites": [["La", "2g", 0, 0.5, 0.2589], ["Pd", "1a", 0, 0, 0], ["Pd", "2g", 0, 0.5, 0.6112], ["Zn", "1b", 0.5, 0.5, 0], ["P", "1c", 0.5, 0.5, 0.5], ["P", "1d", 0, 0, 0.5], ["P", "2g", 0, 0.5, 0.8653]], "relaxed_in": "r²SCAN", "starting_structure": "a calculated one from the Alexandria database"}, "ground_state": {"method": "r²SCAN", "program": "our DFT code", "energy_above_hull_meV_per_atom": 85, "magnetic_order": "none"}, "notes_on_the_results": {"notes": ["Part of La 5d lies far down, among the s bands, which pull its lower mark down to −9.7 eV, so that isn't given as a value.", "Within 1.5 eV of the Fermi level the density of states, per eV and atom and averaged over about 0.1 eV, is highest (0.72) at the upper end of that range. Within 1.5 eV of the Fermi level it is lowest (0.21) at −0.20 eV."]}, "run_times": {"this_property": ["Our DFT code, r²SCAN single point with density of states (10 atoms, 256 k-points, 1,575-point k-mesh for the density of states): 27 s on 16 vCPUs (AMD EPYC)."]}}